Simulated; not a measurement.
{"formula": "YIrF6", "space_group": "R-3", "property": "point defect", "of": {"defect": "interstitial H"}, "method": {"name": "r²SCAN supercell at one k-point, searched from several starting structures in PBEsol, relaxed in VASP, given its energies by single points in our DFT code, corrected for its size, and set against HSE06's band edges", "program": "VASP 6.6.1 for the supercells' structures, with our DFT code for their energies, our DFT code for the band edges and the permittivity, and pydefect 0.10.1 for the correction", "known_error": "Hydrogen's levels were 0.07 eV from measured ones on average in eight semiconductors, though in wide gaps it came out deep where a shallow state is also seen; formation energies were 0.5 eV off for Schottky and Frenkel pairs, nearly all in halides, and a like calculation of neutral oxygen vacancies was 0.8 eV off. All those tests but the oxygen vacancies' had VASP's energies for the supercells, and not our DFT code's. The cells weren't relaxed again in our DFT code, which would usually change the energies only slightly."}, "notes": ["Charges from +1 to −1 were calculated, in a supercell of 48 atoms whose images lie 9.5 Å apart. There, at one mean-value k-point, away from Γ, VASP relaxed eleven defect structures with PBEsol, and then, with r²SCAN, the best at each charge that the defect held. A relaxation stops, often at its first step in the second functional, once it is predicted to gain under 4 meV more in the first or 8 meV in the second, and that gain is counted. One that runs out of steps may have up to 50 meV left. The size correction (after Kumagai and Oba) uses a static permittivity of 5.2 to 5.7 by axis.", "Only its likeliest places were calculated, so a lower one may have been missed. Only the nearest neighbours are listed, so longer bonds may be left out. In such a compound of Ir, HSE06's gap may be too wide as well as too narrow, and the levels' depths err with it. The edges' error also passes into the formation energies of charged states, and of those with a shallow or localised carrier.", "The remaining notes are on the crystal's structure and ground state.", "In our tests on compounds of Rh, Ir, Pd, Pt or Au with oxygen or a halogen, the gap in r²SCAN was typically 30 to 50% narrower than HSE06's, which may itself be too wide.", "With spin–orbit coupling a gap in r²SCAN is usually too narrow, so it needn't be nearer the real one than the gap without."], "caution": "Some of these results are doubtful; see the notes after them.", "structure": {"cell": {"a": 5.279, "c": 14.838}, "sites": [["Y", "3a", 0, 0, 0], ["Ir", "3b", 0, 0, 0.5], ["F", "18f", 0.0193, 0.3719, 0.2474]], "relaxed_in": "r²SCAN", "starting_structure": "a calculated one from the Alexandria database"}, "values": {"host_band_gap_eV": 4.5, "stable_charges": [1, -1], "transition_levels": [{"charges": "+1/-1", "above_valence_band_eV": 1.54, "below_conduction_band_eV": 2.96}], "formation_energy_with_fermi_level_at_valence_band_top_eV": {"+1": 0.57, "0": 2.73, "-1": 3.65}, "formation_energy_with_fermi_level_in_mid_gap_eV": 1.4, "growth_for_these_energies": {"favours_the_defect": "most", "chemical_potentials_from_elements_at_0_K_eV": {"H": -1.23}, "in_equilibrium_with": ["the phases into which the crystal would decompose, in its place", "elemental Ir", "solid YF₃ from the Materials Project", "solid YIrF₇ (structure by analogy)", "solid HF from our own calculations"]}}, "ground_state": {"method": "r²SCAN", "program": "our DFT code", "energy_above_hull_meV_per_atom": 73, "magnetic_order": "none"}, "notes_on_the_results": {"notes": ["Aligned by the mean electrostatic potential, HSE06's valence-band top lies 1.02 eV below r²SCAN's, and its conduction-band bottom 0.69 eV above r²SCAN's, whose gap is 2.79 eV with the supercell's settings. These values leave out spin–orbit coupling, which narrows the ground state's gap by 0.36 eV. Unless it is said below, a deep level stays put while those edges move, so its depth changes by that edge's shift.", "The formation energies and levels are from single points in our DFT code with r²SCAN, at the same k-point, on the structures that VASP relaxed: the perfect cell's and the defect's at charges of +1, 0 and −1. The elements' energies are our DFT code's too, as the chemical potentials are. The structures, the spins and the orbitals that decide which states count are VASP's. So are r²SCAN's own gap and band edges above.", "The level (+1/−1) takes more than one electron at once (negative U), and there the charge 0 lies 0.62 eV higher.", "At a charge of +1, it has 2 F at 1.12 to 1.19 Å. At a charge of −1, it has 1 Ir at 1.51 Å, and one F atom has moved 1.5 Å away from it.", "These energies put the crystal 73 meV per atom above its competing phases of other formulas, so it is taken as level with them, which narrows the chemical potentials' range or fixes them. From H₂ gas at 1000 K and 1 bar, whatever else that would form, H⁺ costs 0.05 eV with the Fermi level at the valence-band top.", "At a charge of −1 at least one starting structure didn't settle, or rearranged the whole cell, and is left out.", "F₂ and H₂ are taken as no richer than at 1000 K and 1 bar, and all else is at 0 K. Steam and hydrogen's other gaseous compounds are counted only as solids at 0 K, so in a crystal that hydrogen reduces easily the true formation energy is higher. With the Fermi level less than 0.85 eV below the conduction-band bottom its energy is below zero, so it would form until it had pushed the Fermi level back. No growth is in equilibrium with so unstable a crystal. Its own atoms' chemical potentials are on average 0.07 eV higher than those that are used, and one element's may be many times that, which would shift the formation energies, but not the levels."]}, "run_times": {"this_property": ["Our DFT code, r²SCAN single point (8 atoms, 98 k-points): 5 s on 4 vCPUs (AMD EPYC).", "Our DFT code, HSE06 single point with band energies (8 atoms, 98 k-points, bands at 3 k-points): 31 s on 16 vCPUs (AMD EPYC).", "Our DFT code, r²SCAN single point with band energies (8 atoms, 196 k-points, bands at 4 k-points): 7 s on 4 vCPUs (AMD EPYC).", "Our DFT code, r²SCAN DFPT Γ-point phonons, permittivity and Born charges with their ground state (8 atoms, 5×5×5 k-mesh, further k-points of its own for the field's response): 17 s on 16 vCPUs (AMD EPYC).", "pydefect, finite-size charge corrections, 11 runs: 2 to 4 s each on 4 vCPUs (AMD EPYC), summing to 32 s.", "Our DFT code, r²SCAN single point, 4 runs (1 k-point): from 30 s (48 atoms) to 62 s (49 atoms, spin-polarised) on 4 vCPUs (Intel Xeon), summing to 2.6 min.", "Its runs, timed or not, include those on the perfect crystal, and any on an element, but not those behind its hull of competing phases."]}}